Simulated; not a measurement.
{"formula": "SiBiP", "space_group": "P3m1", "property": "one free layer's structure and bands, and the energy to peel it off the crystal", "method": {"name": "r²SCAN+rVV10", "program": "dft", "known_error": "In our tests its exfoliation energies lay within the wide scatter of measurements for three crystals and 35% under the one measurement for a fourth, and of gapless layers only graphene has been compared, whose work function it put 0.3 eV too low."}, "notes": ["The layer is polar, so its work functions are for its lower face and then its upper one, by the heights in its structure.", "The layer's values leave out spin–orbit coupling.", "The layer was relaxed with about 14 Å of vacuum between its images, keeping its symmetry, and wasn't tested for distortions or unstable vibrations. Its cell is converged to about 0.3% by its stress, with any steps made between relaxations in fixed cells.", "The space group and the ground state are the bulk crystal's, as are the sizes of the errors in the later notes, though their warnings about the method hold for the layer too."], "caution": "Some of these results are doubtful; see the notes after them.", "structure": {"free_layer": {"layer_group_in_its_standard_setting": "p3m1", "cell": {"a": 3.47, "b": 3.47, "gamma": 120.0}, "columns": ["element", "x", "y", "height_Å"], "atoms": [["Si", 0.6667, 0.3333, 0.849], ["Bi", 0.6667, 0.3333, -1.864], ["P", 0.0, 0.0, 1.864]], "relaxed_in": "r²SCAN+rVV10"}, "bulk_crystal": {"cell": {"a": 3.464, "c": 7.146}, "sites": [["Si", "1a", 0, 0, 0], ["Bi", "1a", 0, 0, 0.38], ["P", "1b", "1/3", "2/3", 0.855]], "relaxed_in": "r²SCAN+rVV10", "starting_structure": "a calculated one from the Alexandria database"}}, "values": {"exfoliation_energy_meV_per_Å2": 27.4, "exfoliation_energy_meV_per_atom": 95, "layer_band_gap_eV": 0.0, "layer_states_at_fermi_level_per_eV_per_atom": 0.15, "layer_work_function_eV": [3.91, 5.39], "layer_step_in_vacuum_level_eV": 1.47, "layer_magnetic_order": "none", "layer_thickness_between_outermost_nuclei_Å": 3.73, "layer_strain_when_freed_percent": {"least": 0.1, "greatest": 0.2}, "layer_spacing_in_the_crystal_Å": 7.15, "shortest_contact_between_layers_Å": 3.94}, "ground_state": {"method": "r²SCAN+rVV10", "program": "dft", "energy_above_hull_meV_per_atom": 46, "magnetic_order": "none"}, "notes_on_the_results": {"notes": ["The shortest contact between the crystal's layers is Bi–P, which may be partly a chemical bond, unlike those in the van der Waals crystals of our tests.", "The remaining notes are on the crystal's structure and ground state.", "The crystal's relaxation began in space group P1 with 3 atoms in the primitive cell, and ended within 0.03 Å of the higher symmetry of space group P3m1."]}, "run_times": {"this_property": ["r²SCAN+rVV10 single point, 4 runs (3 atoms, 2,560 k-points): 16 to 26 s each on 16 vCPUs (AMD EPYC), summing to 78 s.", "r²SCAN+rVV10 single point, 2 runs (3 atoms, 256 k-points, cell with vacuum): 10 to 27 s each on 4 vCPUs (AMD EPYC).", "r²SCAN+rVV10 relaxation in a fixed cell, 3 runs (3 atoms, 256 k-points, cell with vacuum, 4 steps): 16 to 17 s each on 4 vCPUs (AMD EPYC), summing to 49 s.", "r²SCAN+rVV10 single point with band energies (3 atoms, 256 k-points, bands at 168 k-points, cell with vacuum): 28 s on 4 vCPUs (AMD EPYC).", "Together these used 28 vCPU-minutes."]}}